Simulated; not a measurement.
{"material": "Co(0001) on ZrN(110) (rock salt structure)", "family": "metal films on conducting carbides and nitrides", "design": {"metal": "Co(0001)", "substrate": "ZrN(110)"}, "interface": "Co(0001) on ZrN(110) (rock salt structure)", "metal_structure": "hcp", "model": "A clean film on a clean face, at 0 K. It is strained to a common cell with at least six of its atoms to a layer, and never to a smaller one or a multiple of that, even where the two lattices match, so it usually meets the face at many different sites. The work of adhesion is the work to part them, or twice the metal's surface energy if that is less. The contact angle follows from it by the Young–Dupré equation.", "method": "r²SCAN+rVV10 with PAW at 450 eV, in the DFT code. The learned potential PET-MAD searched for the face's reconstruction and the film's placing, and DFT relaxed the lowest that it found, with the ceramic's lower half held and the film's outer layers rigid. There is no dipole correction. Each material's crystal and surface energy, and an insulator's band edges, were calculated once beforehand, and aren't among this design's timed runs.", "check_against_measurements": {"summary": "The work of adhesion was compared with published wetting, mostly read at second hand (Samsonov 1980, Xiao 1996, Nicholas 1998, Frage 2002, and others). Nearly all is of liquid drops, whose works were divided by 0.78, the median ratio of the liquids' measured tensions to the calculated surface energies. Only six pairs on these crystals were scored, too few for a verdict. Changes between Ag, Cu, Co and Ni on TiN were 0.89 J/m² off, against 1.68 for predicting none. The one change of substrate was 2.7 J/m² off, against a single doubtful angle for Co on ZrN, so the least change is supported only for a change of metal. On TiN and TiC, Ag, Cu, Co and Sn came out 0.5 to 1.2 J/m² too high. Pairs that reacted in the laboratory or were disputed were left out, though some are allowed here, such as Co on TiC. The angle was not scored, and the height is unchecked. Those six are all on the rock salt structure. Two that were found later, Cu on Mo₂C and Ag on Ti₂SnC, were missed by 0.1 and 0.2 J/m². The second was calculated to wet fully, so its value is just twice silver's surface energy. The other structures are unchecked, as are films of Sb, Bi and compounds.", "properties": {"work of adhesion": {"bar": "missed, with an error in a change of 1.30 J/m² where at most 0.45 was allowed, on 4 independent changes where 8 were needed", "least_change_taken_as_resolved": "1.5 J/m²"}}}, "warnings": ["The pair was screened for reactions by a potential with no spin, which can miss this metal's."], "work_of_adhesion_J_per_m2": 3.28, "work_to_part_J_per_m2": 3.28, "work_to_part_before_sides_relax_J_per_m2": 3.92, "work_to_part_by_PET_MAD_J_per_m2": 3.65, "given_back_as_sides_relax_J_per_m2": {"film": 0.54, "ceramic": 0.1}, "contact_angle_degrees": 73, "metal_surface_energy_J_per_m2": 2.55, "ceramic_surface_energy_mean_of_both_faces_J_per_m2": 3.06, "first_layer_above_highest_ceramic_atom_angstrom": 2.17, "first_layer_to_nearest_ceramic_atom": {"Co–Zr": {"least_angstrom": 2.51, "mean_angstrom": 2.75, "film_atoms": 17, "film_atoms_near_the_least": 12, "near_means_within_angstrom": 0.35}, "Co–N": {"least_angstrom": 2.0, "mean_angstrom": 2.76, "film_atoms": 17, "film_atoms_near_the_least": 6, "near_means_within_angstrom": 0.35}}, "in_the_top_angstrom_of_a_cell_of_the_bare_face": "1 N and 1 Zr", "area_angstrom2": 88.9, "film_principal_strains": [0.0145, -0.0203], "angle_as_laid_between_film_shortest_in_plane_bond_and_face_shortest_repeat_degrees": 19.5, "k_mesh": [4, 2, 1], "structure_relaxed_by_PET_MAD": {"cell_angstrom": [[6.473, 0.0, 0.0], [0.0, 13.731, 0.0], [0.0, 0.0, 27.025]], "elements": ["Zr", "Zr", "Zr", "Zr", "Zr", "Zr", "N", "N", "N", "N", "N", "N", "Zr", "Zr", "Zr", "Zr", "Zr", "Zr", "N", "N", "N", "N", "N", "N", "Zr", "Zr", "Zr", "Zr", "Zr", "Zr", "N", "N", "N", "N", "N", "N", "Zr", "Zr", "Zr", "Zr", "Zr", "Zr", "N", "N", "N", "N", "N", "N", "Zr", "Zr", "Zr", "Zr", "Zr", "Zr", "N", "N", "N", "N", "N", "N", "Zr", "Zr", "Zr", "Zr", "Zr", "Zr", "N", "N", "N", "N", "N", "N", "Co", "Co", "Co", "Co", "Co", "Co", "Co", "Co", "Co", "Co", "Co", "Co", "Co", "Co", "Co", "Co", "Co", "Co", "Co", "Co", "Co", "Co", "Co", "Co", "Co", "Co", "Co", "Co", "Co", "Co", "Co", "Co", "Co", "Co", "Co", "Co", "Co", "Co", "Co", "Co", "Co", "Co", "Co", "Co", "Co", "Co", "Co", "Co", "Co", "Co", "Co", "Co", "Co", "Co", "Co", "Co", "Co", "Co", "Co", "Co", "Co", "Co", "Co", "Co", "Co", "Co", "Co", "Co"], "positions_angstrom": [[1.619, 2.29, 5.529], [1.619, 6.868, 5.529], [1.619, 11.445, 5.529], [4.856, 2.29, 5.529], [4.856, 6.868, 5.529], [4.856, 11.445, 5.529], [1.619, 0.0, 5.5], [1.619, 4.578, 5.5], [1.619, 9.155, 5.5], [4.856, 0.0, 5.5], [4.856, 4.578, 5.5], [4.856, 9.155, 5.5], [0.001, 0.001, 6.931], [0.001, 4.578, 6.931], [0.001, 9.156, 6.931], [3.238, 0.001, 6.931], [3.238, 4.578, 6.931], [3.238, 9.156, 6.931], [0.001, 2.29, 6.994], [0.001, 6.867, 6.994], [0.001, 11.444, 6.994], [3.237, 2.29, 6.994], [3.237, 6.867, 6.994], [3.237, 11.444, 6.994], [1.618, 2.289, 8.634], [1.618, 6.866, 8.634], [1.618, 11.443, 8.634], [4.855, 2.289, 8.634], [4.855, 6.866, 8.634], [4.855, 11.443, 8.634], [1.618, 0.0, 8.634], [1.618, 4.577, 8.634], [1.618, 9.154, 8.634], [4.855, 0.0, 8.634], [4.855, 4.577, 8.634], [4.855, 9.154, 8.634], [-0.008, -0.001, 10.266], [0.003, 4.575, 10.258], [-0.003, 9.156, 10.25], [3.227, 0.003, 10.262], [3.238, 4.578, 10.264], [3.232, 9.16, 10.247], [-0.011, 2.285, 10.282], [0.016, 6.865, 10.278], [-0.026, 11.441, 10.285], [3.249, 2.292, 10.282], [3.259, 6.869, 10.282], [3.221, 11.445, 10.281], [1.617, 2.29, 11.924], [1.662, 6.863, 11.931], [1.567, 11.447, 11.935], [4.852, 2.29, 11.977], [4.899, 6.863, 11.95], [4.801, 11.446, 11.961], [1.606, -0.005, 11.938], [1.626, 4.58, 11.933], [1.613, 9.153, 11.909], [4.841, -0.004, 11.932], [4.857, 4.577, 11.926], [4.853, 9.152, 11.918], [-0.029, -0.039, 13.562], [0.008, 4.546, 13.531], [0.019, 9.153, 13.531], [3.219, 0.031, 13.539], [3.25, 4.614, 13.572], [3.208, 9.154, 13.513], [0.03, 2.226, 13.392], [0.042, 6.831, 13.364], [-0.053, 11.363, 13.41], [3.211, 2.351, 13.394], [3.287, 6.937, 13.407], [3.178, 11.475, 13.391], [7.455, 6.824, 15.025], [5.402, 5.887, 15.684], [9.66, 4.98, 15.926], [8.133, 9.148, 15.644], [5.729, 8.316, 15.759], [9.918, 7.3, 15.391], [8.769, 11.504, 15.128], [6.294, 10.963, 15.415], [10.503, 9.91, 15.748], [8.83, 13.946, 15.778], [6.615, 13.281, 15.898], [10.87, 12.423, 15.688], [9.344, 16.29, 15.33], [6.904, 15.738, 15.311], [4.735, 14.76, 15.682], [7.438, 18.108, 15.739], [5.068, 17.24, 15.69], [8.665, 7.803, 17.509], [6.422, 6.997, 17.548], [10.564, 6.262, 17.603], [9.033, 10.266, 17.535], [6.748, 9.448, 17.568], [10.907, 8.634, 17.619], [9.432, 12.624, 17.583], [7.205, 11.801, 17.55], [4.912, 11.06, 17.595], [9.797, 15.109, 17.566], [7.519, 14.338, 17.656], [5.186, 13.494, 17.635], [10.221, 17.433, 17.653], [7.951, 16.67, 17.497], [5.664, 15.899, 17.566], [8.244, 5.447, 17.629], [5.99, 18.318, 17.594], [7.778, 6.732, 19.522], [5.493, 5.924, 19.522], [9.682, 5.117, 19.522], [8.159, 9.155, 19.522], [5.874, 8.348, 19.522], [10.062, 7.54, 19.522], [8.539, 11.578, 19.522], [6.255, 10.771, 19.522], [10.443, 9.963, 19.522], [8.92, 14.002, 19.522], [6.636, 13.194, 19.522], [10.824, 12.386, 19.522], [9.301, 16.425, 19.522], [7.016, 15.617, 19.522], [4.732, 14.81, 19.522], [7.397, 18.04, 19.522], [5.112, 17.233, 19.522], [8.666, 7.809, 21.525], [6.382, 7.001, 21.525], [10.57, 6.194, 21.525], [9.047, 10.232, 21.525], [6.762, 9.425, 21.525], [10.951, 8.617, 21.525], [9.428, 12.656, 21.525], [7.143, 11.848, 21.525], [4.859, 11.04, 21.525], [9.809, 15.079, 21.525], [7.524, 14.271, 21.525], [5.24, 13.463, 21.525], [10.189, 17.502, 21.525], [7.905, 16.694, 21.525], [5.62, 15.886, 21.525], [8.286, 5.386, 21.525], [6.001, 18.31, 21.525]]}, "structure_relaxed_by_DFT": {"cell_angstrom": [[6.473, 0.0, 0.0], [0.0, 13.731, 0.0], [0.0, 0.0, 27.025]], "elements": ["Zr", "Zr", "Zr", "Zr", "Zr", "Zr", "N", "N", "N", "N", "N", "N", "Zr", "Zr", "Zr", "Zr", "Zr", "Zr", "N", "N", "N", "N", "N", "N", "Zr", "Zr", "Zr", "Zr", "Zr", "Zr", "N", "N", "N", "N", "N", "N", "Zr", "Zr", "Zr", "Zr", "Zr", "Zr", "N", "N", "N", "N", "N", "N", "Zr", "Zr", "Zr", "Zr", "Zr", "Zr", "N", "N", "N", "N", "N", "N", "Zr", "Zr", "Zr", "Zr", "Zr", "Zr", "N", "N", "N", "N", "N", "N", "Co", "Co", "Co", "Co", "Co", "Co", "Co", "Co", "Co", "Co", "Co", "Co", "Co", "Co", "Co", "Co", "Co", "Co", "Co", "Co", "Co", "Co", "Co", "Co", "Co", "Co", "Co", "Co", "Co", "Co", "Co", "Co", "Co", "Co", "Co", "Co", "Co", "Co", "Co", "Co", "Co", "Co", "Co", "Co", "Co", "Co", "Co", "Co", "Co", "Co", "Co", "Co", "Co", "Co", "Co", "Co", "Co", "Co", "Co", "Co", "Co", "Co", "Co", "Co", "Co", "Co", "Co", "Co"], "positions_angstrom": [[1.619, 2.29, 5.529], [1.619, 6.868, 5.529], [1.619, 11.445, 5.529], [4.856, 2.29, 5.529], [4.856, 6.868, 5.529], [4.856, 11.445, 5.529], [1.619, 0.0, 5.5], [1.619, 4.578, 5.5], [1.619, 9.155, 5.5], [4.856, 0.0, 5.5], [4.856, 4.578, 5.5], [4.856, 9.155, 5.5], [0.001, 0.001, 6.931], [0.001, 4.578, 6.931], [0.001, 9.156, 6.931], [3.238, 0.001, 6.931], [3.238, 4.578, 6.931], [3.238, 9.156, 6.931], [0.001, 2.29, 6.994], [0.001, 6.867, 6.994], [0.001, 11.444, 6.994], [3.237, 2.29, 6.994], [3.237, 6.867, 6.994], [3.237, 11.444, 6.994], [1.618, 2.289, 8.634], [1.618, 6.866, 8.634], [1.618, 11.443, 8.634], [4.855, 2.289, 8.634], [4.855, 6.866, 8.634], [4.855, 11.443, 8.634], [1.618, 0.0, 8.634], [1.618, 4.577, 8.634], [1.618, 9.154, 8.634], [4.855, 0.0, 8.634], [4.855, 4.577, 8.634], [4.855, 9.154, 8.634], [-0.004, -0.004, 10.28], [-0.002, 4.577, 10.275], [-0.006, 9.152, 10.275], [3.235, 0.002, 10.276], [3.237, 4.581, 10.28], [3.231, 9.153, 10.274], [-0.002, 2.282, 10.269], [-0.007, 6.861, 10.277], [-0.022, 11.438, 10.269], [3.242, 2.295, 10.27], [3.249, 6.87, 10.28], [3.233, 11.445, 10.272], [1.62, 2.285, 11.911], [1.626, 6.862, 11.916], [1.588, 11.447, 11.904], [4.86, 2.288, 11.937], [4.875, 6.865, 11.968], [4.823, 11.441, 11.951], [1.622, -0.001, 11.904], [1.617, 4.575, 11.898], [1.61, 9.153, 11.892], [4.843, -0.004, 11.902], [4.86, 4.582, 11.908], [4.836, 9.152, 11.915], [-0.012, -0.039, 13.477], [0.02, 4.513, 13.472], [0.0, 9.163, 13.464], [3.236, 0.045, 13.481], [3.239, 4.608, 13.481], [3.19, 9.154, 13.479], [0.002, 2.248, 13.376], [0.004, 6.818, 13.398], [-0.005, 11.397, 13.394], [3.239, 2.329, 13.37], [3.21, 6.916, 13.432], [3.204, 11.492, 13.382], [7.758, 6.804, 14.995], [5.548, 5.94, 15.74], [9.681, 5.118, 15.944], [8.149, 9.229, 15.787], [5.88, 8.366, 15.854], [10.061, 7.441, 15.594], [8.689, 11.528, 15.116], [6.323, 10.912, 15.557], [10.585, 9.913, 15.834], [8.787, 14.014, 15.863], [6.638, 13.265, 15.942], [10.83, 12.384, 15.756], [9.369, 16.298, 15.328], [6.955, 15.752, 15.378], [4.759, 14.764, 15.771], [7.506, 18.092, 15.823], [5.064, 17.288, 15.777], [8.74, 7.831, 17.615], [6.513, 7.027, 17.672], [10.688, 6.257, 17.726], [9.126, 10.307, 17.684], [6.809, 9.487, 17.721], [10.979, 8.631, 17.753], [9.485, 12.673, 17.693], [7.266, 11.857, 17.662], [4.983, 11.094, 17.698], [9.89, 15.139, 17.69], [7.561, 14.364, 17.789], [5.26, 13.509, 17.783], [10.232, 17.502, 17.737], [7.999, 16.7, 17.637], [5.737, 15.928, 17.653], [8.331, 5.478, 17.771], [6.057, 18.338, 17.72], [7.812, 6.73, 19.761], [5.527, 5.922, 19.761], [9.715, 5.115, 19.761], [8.192, 9.153, 19.761], [5.908, 8.346, 19.761], [10.096, 7.538, 19.761], [8.573, 11.576, 19.761], [6.288, 10.769, 19.761], [10.477, 9.961, 19.761], [8.954, 14.0, 19.761], [6.669, 13.192, 19.761], [10.858, 12.384, 19.761], [9.334, 16.423, 19.761], [7.05, 15.615, 19.761], [4.765, 14.807, 19.761], [7.431, 18.038, 19.761], [5.146, 17.231, 19.761], [8.7, 7.807, 21.764], [6.415, 6.999, 21.764], [10.604, 6.192, 21.764], [9.081, 10.23, 21.764], [6.796, 9.422, 21.764], [10.985, 8.615, 21.764], [9.462, 12.653, 21.764], [7.177, 11.846, 21.764], [4.892, 11.038, 21.764], [9.842, 15.077, 21.764], [7.558, 14.269, 21.764], [5.273, 13.461, 21.764], [10.223, 17.5, 21.764], [7.938, 16.692, 21.764], [5.654, 15.884, 21.764], [8.319, 5.384, 21.764], [6.035, 18.308, 21.764]]}, "run_times": ["search of a film's placings with PET-MAD (140 atoms): 132 s on 16 vCPUs (AMD EPYC).", "r²SCAN+rVV10 relaxation of a slab (140 atoms): 921 s on 60 vCPUs (Intel Xeon).", "r²SCAN+rVV10 relaxation of a slab, 4 runs (68 to 72 atoms): 79 to 2,695 s each on 16 vCPUs (AMD EPYC, Intel Xeon)."]}